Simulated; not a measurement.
{"formula": "AlSb", "space_group": "P6_3mc", "property": "point defect", "of": {"defect": "Te on Sb's site"}, "method": {"name": "r²SCAN+rVV10 supercell at one k-point, searched from several starting structures in PBEsol, corrected for its size, and set against HSE06's band edges", "program": "VASP 6.6.1, with our DFT code for the band edges and the permittivity, and pydefect 0.10.1 for the correction"}, "notes": ["Charges from +1 to −1 were calculated, in a supercell of 48 atoms whose images lie 11.2 Å apart. There, at one mean-value k-point, away from Γ, VASP relaxed twelve defect structures with PBEsol, and then, with r²SCAN+rVV10, the best at each charge that the defect held. A relaxation stops, often at its first step in the second functional, once it is predicted to gain under 4 meV more in the first or 8 meV in the second, and that gain is counted. One that runs out of steps may have up to 50 meV left. The size correction (after Kumagai and Oba) uses a static permittivity of 11.1 to 11.7 by axis.", "Only the nearest neighbours are listed, so longer bonds may be left out.", "The remaining notes are on the crystal's structure and ground state.", "The gap in r²SCAN+rVV10 is typically 20 to 30% too narrow, by our tests.", "With spin–orbit coupling a gap in r²SCAN+rVV10 is usually too narrow, so it needn't be nearer the real one than the gap without."], "structure": {"cell": {"a": 4.339, "c": 7.156}, "sites": [["Al", "2b", "1/3", "2/3", 0], ["Sb", "2b", "1/3", "2/3", 0.3736]], "relaxed_in": "r²SCAN+rVV10", "starting_structure": "a calculated one from the Materials Project"}, "values": {"host_band_gap_eV": 1.64, "stable_charges": [1, -1], "transition_levels": [{"charges": "+1/-1", "above_valence_band_eV": 1.5, "below_conduction_band_eV": 0.14}], "formation_energy_with_fermi_level_at_valence_band_top_eV": {"+1": -0.28, "-1": 2.72}, "formation_energy_with_fermi_level_in_mid_gap_eV": 0.54, "growth_for_these_energies": {"favours_the_defect": "most", "chemical_potentials_from_elements_at_0_K_eV": {"Te": -0.88, "Sb": -0.46}, "in_equilibrium_with": ["elemental Al", "solid Al₇Te₁₀ from the Materials Project"]}}, "ground_state": {"method": "r²SCAN+rVV10", "program": "our DFT code", "energy_above_hull_meV_per_atom": 7, "magnetic_order": "none"}, "notes_on_the_results": {"notes": ["Aligned by the mean electrostatic potential, HSE06's valence-band top lies 0.20 eV below r²SCAN+rVV10's, and its conduction-band bottom 0.05 eV above r²SCAN+rVV10's, whose gap is 1.39 eV with the supercell's settings. These values leave out spin–orbit coupling, which narrows the ground state's gap by 0.22 eV. Unless it is said below, a deep level stays put while those edges move, so its depth changes by that edge's shift.", "The level (+1/−1) takes more than one electron at once (negative U), and there the charge 0 lies 0.12 eV higher by a hydrogen-like estimate.", "At a charge of +1, it has 4 Al at 2.75 Å, where Sb had 4 Al at 2.67 Å. At a charge of −1, it has 3 Al at 2.68 to 2.71 Å, where Sb had 4 Al at 2.67 Å (of which 1 Al is now 4.46 Å away), and one Al atom has moved 1.9 Å away from the defect's site.", "With the Fermi level less than 0.28 eV above the valence-band top its energy is below zero, so it would form until it had pushed the Fermi level back.", "The remaining notes are on the crystal's structure and ground state.", "The crystal lies 7 meV per atom above another structure of this formula, a measured one (COD 9008832) in space group F-43m."], "on_the_method": {"known_error": "Twenty donors' levels were 0.15 eV from measured ones on average, but the seven deeper than 0.1 eV were 0.4 off and the worst 1.4; formation energies were 0.5 eV off for Schottky and Frenkel pairs, nearly all in halides, and a like calculation of neutral oxygen vacancies was 0.8 eV off."}}, "run_times": {"this_property": ["Our DFT code, r²SCAN single point, 2 runs (4 atoms): 5 s (108 k-points) and 6 s (486 k-points) on 4 vCPUs (AMD EPYC).", "Our DFT code, r²SCAN single point with band energies, 3 runs (4 atoms): from 5 s (108 k-points, bands at 23 k-points) to 9 s (196 k-points, bands at 4 k-points) on 4 vCPUs, summing to 22 s.", "Our DFT code, HSE06 single point with band energies (4 atoms, 144 k-points, bands at 1 k-point): 10 s on 16 vCPUs (AMD EPYC).", "Our DFT code, r²SCAN DFPT Γ-point phonons, permittivity and Born charges with their ground state (4 atoms, 245 k-points, 600-point k-mesh for the density and further k-points of its own for the field's response): 1.9 min on 4 vCPUs (Intel Xeon).", "pydefect, finite-size charge corrections, 11 runs: 2 to 3 s each on 4 vCPUs (AMD EPYC), summing to 29 s.", "Its runs, timed or not, include those on the perfect crystal, and any on an element, but not those behind its hull of competing phases."]}}